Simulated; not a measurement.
{"material": "Ni₃Sn₄ on 4H-SiC(000-1)", "family": "contacts to silicon carbide", "design": {"semiconductor": "4H-SiC", "face": "(000-1)", "contact": "Ni3Sn4"}, "name": "Ni₃Sn₄ on 4H-SiC(000-1)", "semiconductor": "4H-SiC", "semiconductor_face": "(000-1)", "contact": "Ni3Sn4", "contact_structure": "relaxed from COD 2106093", "contact_space_group": "C2/m", "spin": "none, so any magnetic order is left out", "terminating_element": null, "segregated_element": null, "method": "Periodic cells of alternating semiconductor and contact, each with two interfaces and its own orientation of the contact, which takes the strain. The learned potential PET-MAD chose each cell's endings and arrangement. Our DFT code then relaxed all but the semiconductor's middle in r²SCAN (PAW, 480 eV). A barrier joins r²SCAN's Fermi level to the bulk's HSE06 band edges through the electrostatic potential in that middle, with spin–orbit coupling in the valence edge. It is the named face's, and the interface energy is the mean of that face's and the opposite one's. The interface energy is against the bulk semiconductor and the strained contact, whose strain energy is the learned potential's, at the chemical potentials given, which are in the middle of any range that is left free, and against the pure element for any added atoms. That with no reservoir has each cell at the potentials that favour it least, of those that the two crystals allow. A relaxation has settled once its forces are under 0.12 eV/Å and the next step promises under 0.03 eV, or once they are under 0.35 eV/Å and two steps have gained under 0.03 eV.", "check_against_measurements": {"summary": "This method failed its comparison with measurements on such contacts. Against 8 published barriers of cleanly laid or reacted contacts on bare 6H-SiC, it was 0.39 eV off (root mean square), and 0.18 eV too high on average. Seven more, on oxygen-covered 3C-SiC, were 0.71 eV too low. Over all 15, the difference between two contacts was 0.51 eV off, which is worse than the 0.41 eV of predicting none, and had the right sign in only 12 of 23 pairs that differ by 0.2 eV or more. Most compounds, and interface energies, are unchecked. The calculated gaps are 0.11 to 0.14 eV under the measured ones in Hara's thesis (Kyoto University). So these values are this method's, and aren't known to be a real contact's.", "properties": {}}, "notes": ["on this polar face the barrier is rough, as the potential's slope in the semiconductor's middle is followed in a straight line to the face", "every interface is clean and at 0 K; the search lets the outer 3 to 4 Å of each crystal mix, which for a reactive metal can take up most or all of the contact, as that may be only 11 Å thick", "the search is short and can miss the lowest arrangement, and the barriers have no image lowering or band bending", "the k-mesh is shifted to leave out the zone's centre, so states at a band's very edge aren't sampled; a negative barrier means that the Fermi level lies in the band, and its size is rough", "VASP supplied the band edges' small steps from the k-mesh to the true extrema, and the spin–orbit shift", "the search could add or remove outer atoms, so the element that meets the contact needn't be the one that usually ends this face"], "electron_barrier_eV": 1.65, "hole_barrier_eV": 1.49, "hse06_band_gap_eV": 3.14, "interface_energy_J_per_m2": 1.57, "interface_energy_with_no_reservoir_J_per_m2": 2.1, "values_are": "means over the cells", "cells_without_a_result": 0, "barrier_standard_error_eV": 0.19, "barrier_standard_error_is": "from the 0.27 eV by which such a contact's cells usually scatter", "chemical_potentials_against_the_elements_eV": {"Si": -0.36, "C": -0.36, "Ni": -0.29, "Sn": -0.21}, "cells": [{"contact_face": "(100)", "contact_strains_percent": [2.3, 1.1], "area_angstrom2": 65.5, "formula": "C64Ni27Si71Sn24", "electron_barrier_eV": 1.68, "hole_barrier_eV": 1.46, "interface_energy_J_per_m2": 1.49, "rough_electron_barrier_at_the_opposite_face_eV": 1.31, "k_mesh": [6, 2, 1], "largest_force_eV_per_angstrom": 0.08, "relaxation_settled": true, "thickest_mixed_layer_angstrom": 0.1, "contact_atoms": 51, "contact_atoms_over_3.6_angstrom_from_the_semiconductors": 30, "structure_from_the_learned_potential": {"lattice_angstrom": [[4.614, 2.664, 0.0], [-6.152, 10.655, 0.0], [0.351, 1.807, 35.207]], "species": ["Ni", "Ni", "Ni", "Sn", "Sn", "Sn", "Sn", "Sn", "Sn", "Ni", "Ni", "Ni", "Ni", "Ni", "Ni", "Ni", "Si", "Si", "Si", "Si", "Si", "Si", "Si", "Si", "C", "C", "C", "C", "C", "C", "C", "C", "Si", "Si", "Si", "Si", "Si", "Si", "Si", "Si", "C", "C", "C", "C", "C", "C", "C", "C", "Si", "Si", "Si", "Si", "Si", "Si", "Si", "Si", "C", "C", "C", "C", "C", "C", "C", "C", "Si", "Si", "Si", "Si", "Si", "Si", "Si", "Si", "C", "C", "C", "C", "C", "C", "C", "C", "Si", "Si", "Si", "Si", "Si", "Si", "Si", "Si", "C", "C", "C", "C", "C", "C", "C", "C", "Si", "Si", "Si", "Si", "Si", "Si", "Si", "Si", "C", "C", "C", "C", "C", "C", "C", "C", "Si", "Si", "Si", "Si", "Si", "Si", "Si", "Si", "C", "C", "C", "C", "C", "C", "C", "C", "Si", "Si", "Si", "Si", "Si", "Si", "Si", "Si", "C", "C", "C", "C", "C", "C", "C", "C", "Si", "Si", "Si", "Si", "Ni", "Si", "Si", "Si", "Ni", "Ni", "Ni", "Ni", "Ni", "Ni", "Sn", "Sn", "Ni", "Sn", "Sn", "Sn", "Sn", "Ni", "Ni", "Ni", "Sn", "Sn", "Sn", "Sn", "Sn", "Sn", "Ni", "Ni", "Ni", "Ni", "Ni", "Ni", "Sn", "Sn", "Sn", "Sn", "Sn", "Sn"], "cartesian_positions_angstrom": [[0.857, 1.634, -15.18], [-1.236, 5.266, -15.182], [-3.315, 8.746, -15.188], [-3.471, 6.272, -14.329], [-5.537, 9.853, -14.329], [-1.251, 2.839, -14.299], [-0.112, 6.02, -13.024], [2.074, 2.229, -13.024], [-2.164, 9.411, -13.02], [-4.409, 8.117, -12.869], [-2.364, 4.626, -12.702], [-0.259, 0.978, -12.7], [2.063, 4.747, -12.297], [-1.938, 11.775, -12.017], [-0.003, 8.427, -12.013], [-0.099, 3.499, -11.864], [-4.569, 8.019, -10.574], [-0.026, 0.116, -10.474], [-2.992, 5.253, -10.473], [-1.506, 7.971, -10.393], [-3.081, 10.699, -10.394], [3.037, 5.308, -10.314], [1.513, 2.704, -10.306], [0.019, 5.292, -10.306], [0.049, 8.894, -9.847], [-1.504, 11.584, -9.848], [-3.052, 8.896, -9.837], [-1.526, 6.205, -9.77], [1.532, 0.909, -9.77], [3.058, 3.555, -9.693], [1.529, 6.203, -9.693], [-0.03, 3.538, -9.66], [0.012, 8.882, -7.934], [-1.531, 11.556, -7.935], [-3.071, 8.885, -7.92], [-1.539, 6.217, -7.87], [-4.615, 11.545, -7.87], [3.071, 3.55, -7.822], [1.532, 6.216, -7.822], [-0.01, 3.548, -7.796], [-1.528, 9.775, -7.309], [-4.61, 9.765, -7.284], [-3.078, 7.112, -7.283], [-3.068, 12.419, -7.256], [-0.008, 7.119, -7.256], [0.002, 1.768, -7.222], [-1.546, 4.449, -7.221], [1.532, 4.439, -7.208], [-3.069, 12.422, -5.355], [0.003, 1.771, -5.333], [-1.535, 9.771, -5.383], [-4.611, 9.764, -5.37], [-0.006, 7.116, -5.355], [-3.078, 7.11, -5.37], [1.537, 4.441, -5.326], [-1.542, 4.448, -5.333], [-1.532, 11.54, -4.731], [1.543, 0.883, -4.723], [-0.001, 8.888, -4.731], [-3.072, 8.883, -4.738], [1.531, 6.222, -4.716], [-1.542, 6.225, -4.723], [3.076, 3.545, -4.716], [-0.004, 3.551, -4.711], [-1.538, 11.543, -2.832], [1.538, 0.888, -2.832], [0.0, 8.879, -2.832], [-3.076, 8.879, -2.832], [1.538, 6.215, -2.832], [-1.538, 6.215, -2.832], [3.076, 3.552, -2.832], [0.0, 3.552, -2.832], [0.0, 10.655, -2.209], [-3.076, 10.655, -2.209], [-3.076, 5.327, -2.209], [-1.538, 7.991, -2.209], [-1.538, 2.664, -2.209], [0.0, 5.327, -2.209], [0.0, 0.0, -2.209], [1.538, 2.664, -2.209], [0.0, 10.655, -0.315], [-3.076, 10.655, -0.315], [-3.076, 5.327, -0.315], [-1.538, 7.991, -0.315], [-1.538, 2.664, -0.315], [0.0, 5.327, -0.315], [0.0, 0.0, -0.315], [1.538, 2.664, -0.315], [-1.538, 11.543, 0.315], [1.538, 0.888, 0.315], [0.0, 8.879, 0.315], [-3.076, 8.879, 0.315], [1.538, 6.215, 0.315], [-1.538, 6.215, 0.315], [3.076, 3.552, 0.315], [0.0, 3.552, 0.315], [-1.538, 11.543, 2.203], [1.538, 0.888, 2.203], [0.0, 8.879, 2.203], [-3.076, 8.879, 2.203], [1.538, 6.215, 2.203], [-1.538, 6.215, 2.203], [3.076, 3.552, 2.203], [0.0, 3.552, 2.203], [-3.076, 12.431, 2.826], [0.0, 1.776, 2.826], [-1.538, 9.767, 2.826], [-4.614, 9.767, 2.826], [0.0, 7.103, 2.826], [-3.076, 7.103, 2.826], [1.538, 4.44, 2.826], [-1.538, 4.44, 2.826], [-3.074, 12.427, 4.718], [-0.004, 1.766, 4.72], [-1.537, 9.772, 4.733], [-4.617, 9.768, 4.725], [0.001, 7.114, 4.722], [-3.076, 7.107, 4.735], [1.544, 4.428, 4.709], [-1.538, 4.438, 4.713], [-1.536, 11.538, 5.36], [1.541, 0.888, 5.334], [-0.0, 8.89, 5.396], [-3.075, 8.88, 5.376], [1.528, 6.208, 5.327], [-1.527, 6.217, 5.36], [3.072, 3.538, 5.353], [-0.001, 3.558, 5.331], [1.534, 6.181, 7.2], [-0.005, 3.54, 7.209], [-1.517, 6.199, 7.247], [1.506, 0.88, 7.224], [-3.083, 8.903, 7.273], [-1.55, 11.574, 7.263], [0.012, 8.903, 7.312], [3.08, 3.514, 7.271], [3.065, 5.306, 7.768], [-3.056, 5.3, 7.819], [-6.144, 10.655, 7.854], [1.509, 2.653, 7.847], [-1.538, 7.985, 7.888], [-3.083, 10.683, 7.873], [0.008, 5.308, 7.923], [-4.618, 8.024, 7.947], [-2.808, 4.914, 9.617], [-1.415, 2.756, 9.635], [1.066, 2.538, 9.698], [-1.541, 7.844, 9.741], [-5.713, 10.808, 9.771], [-4.755, 8.661, 9.758], [-3.386, 10.712, 9.764], [0.121, 5.238, 9.892], [1.963, 4.139, 11.033], [0.154, 7.328, 11.058], [-2.865, 8.884, 11.113], [-2.133, 6.254, 11.173], [-1.792, 11.179, 11.207], [1.984, 1.483, 11.463], [4.128, 2.992, 12.093], [0.136, 9.721, 12.088], [-0.125, 5.083, 12.152], [2.231, 6.358, 12.36], [-3.127, 10.477, 13.352], [1.087, 3.272, 13.391], [-1.04, 7.006, 13.51], [-3.284, 8.013, 14.176], [0.814, 0.9, 14.206], [-1.169, 4.436, 14.389], [-0.942, 11.731, 14.984], [3.18, 4.603, 15.108], [1.163, 8.194, 15.13], [2.173, 1.659, 16.216], [0.166, 5.253, 16.316], [-1.95, 8.797, 16.208], [-0.132, 0.322, 16.742], [-2.155, 3.907, 16.825], [-4.259, 7.467, 16.724], [-1.977, 11.123, 17.506], [2.153, 4.007, 17.55], [0.082, 7.605, 17.539], [-4.282, 9.79, 18.011], [-0.148, 2.664, 18.052], [-2.23, 6.279, 18.051], [3.458, 2.384, 19.204], [1.433, 5.991, 19.261], [-0.675, 9.545, 19.2]]}, "structure_relaxed_in_r2scan": {"lattice_angstrom": [[4.614, 2.664, 0.0], [-6.152, 10.655, 0.0], [0.348, 1.796, 35.196]], "species": ["Ni", "Ni", "Ni", "Sn", "Sn", "Sn", "Sn", "Sn", "Sn", "Ni", "Ni", "Ni", "Ni", "Ni", "Ni", "Ni", "Si", "Si", "Si", "Si", "Si", "Si", "Si", "Si", "C", "C", "C", "C", "C", "C", "C", "C", "Si", "Si", "Si", "Si", "Si", "Si", "Si", "Si", "C", "C", "C", "C", "C", "C", "C", "C", "Si", "Si", "Si", "Si", "Si", "Si", "Si", "Si", "C", "C", "C", "C", "C", "C", "C", "C", "Si", "Si", "Si", "Si", "Si", "Si", "Si", "Si", "C", "C", "C", "C", "C", "C", "C", "C", "Si", "Si", "Si", "Si", "Si", "Si", "Si", "Si", "C", "C", "C", "C", "C", "C", "C", "C", "Si", "Si", "Si", "Si", "Si", "Si", "Si", "Si", "C", "C", "C", "C", "C", "C", "C", "C", "Si", "Si", "Si", "Si", "Si", "Si", "Si", "Si", "C", "C", "C", "C", "C", "C", "C", "C", "Si", "Si", "Si", "Si", "Si", "Si", "Si", "Si", "C", "C", "C", "C", "C", "C", "C", "C", "Si", "Si", "Si", "Si", "Ni", "Si", "Si", "Si", "Ni", "Ni", "Ni", "Ni", "Ni", "Ni", "Sn", "Sn", "Ni", "Sn", "Sn", "Sn", "Sn", "Ni", "Ni", "Ni", "Sn", "Sn", "Sn", "Sn", "Sn", "Sn", "Ni", "Ni", "Ni", "Ni", "Ni", "Ni", "Sn", "Sn", "Sn", "Sn", "Sn", "Sn"], "cartesian_positions_angstrom": [[0.898, 1.644, -15.171], [-1.209, 5.294, -15.179], [-3.288, 8.757, -15.186], [-3.442, 6.284, -14.319], [-5.506, 9.869, -14.311], [-1.2, 2.865, -14.308], [-0.091, 6.034, -13.017], [2.103, 2.236, -13.012], [-2.155, 9.415, -13.023], [-4.386, 8.123, -12.844], [-2.335, 4.663, -12.676], [-0.208, 0.982, -12.671], [2.094, 4.764, -12.381], [-1.923, 11.756, -11.992], [-0.012, 8.439, -11.996], [-0.077, 3.511, -11.866], [-4.581, 8.015, -10.555], [-0.033, 0.12, -10.469], [-2.991, 5.242, -10.472], [-1.515, 7.969, -10.384], [-3.086, 10.689, -10.384], [3.005, 5.289, -10.368], [1.517, 2.682, -10.322], [0.004, 5.305, -10.324], [0.046, 8.89, -9.842], [-1.509, 11.582, -9.839], [-3.06, 8.891, -9.82], [-1.537, 6.208, -9.755], [1.53, 0.896, -9.753], [3.05, 3.546, -9.694], [1.518, 6.2, -9.693], [-0.045, 3.529, -9.696], [0.012, 8.878, -7.928], [-1.535, 11.557, -7.927], [-3.075, 8.881, -7.91], [-1.547, 6.215, -7.866], [-4.62, 11.539, -7.865], [3.063, 3.545, -7.831], [1.525, 6.211, -7.831], [-0.022, 3.541, -7.826], [-1.53, 9.773, -7.301], [-4.613, 9.761, -7.269], [-3.082, 7.109, -7.27], [-3.073, 12.418, -7.248], [-0.012, 7.115, -7.248], [-0.006, 1.767, -7.222], [-1.55, 4.442, -7.223], [1.521, 4.432, -7.217], [-3.073, 12.423, -5.353], [-0.001, 1.771, -5.337], [-1.535, 9.77, -5.38], [-4.614, 9.762, -5.365], [-0.006, 7.111, -5.353], [-3.081, 7.107, -5.366], [1.532, 4.437, -5.335], [-1.544, 4.443, -5.337], [-1.534, 11.54, -4.729], [1.539, 0.882, -4.722], [-0.002, 8.885, -4.729], [-3.073, 8.882, -4.736], [1.531, 6.217, -4.716], [-1.543, 6.221, -4.722], [3.073, 3.546, -4.716], [-0.006, 3.549, -4.712], [-1.538, 11.543, -2.832], [1.538, 0.888, -2.832], [0.0, 8.879, -2.832], [-3.076, 8.879, -2.832], [1.538, 6.215, -2.832], [-1.538, 6.215, -2.832], [3.076, 3.552, -2.832], [0.0, 3.552, -2.832], [0.0, 10.655, -2.209], [-3.076, 10.655, -2.209], [-3.076, 5.327, -2.209], [-1.538, 7.991, -2.209], [-1.538, 2.664, -2.209], [0.0, 5.327, -2.209], [0.0, 0.0, -2.209], [1.538, 2.664, -2.209], [0.0, 10.655, -0.315], [-3.076, 10.655, -0.315], [-3.076, 5.327, -0.315], [-1.538, 7.991, -0.315], [-1.538, 2.664, -0.315], [0.0, 5.327, -0.315], [0.0, 0.0, -0.315], [1.538, 2.664, -0.315], [-1.538, 11.543, 0.315], [1.538, 0.888, 0.315], [0.0, 8.879, 0.315], [-3.076, 8.879, 0.315], [1.538, 6.215, 0.315], [-1.538, 6.215, 0.315], [3.076, 3.552, 0.315], [0.0, 3.552, 0.315], [-1.538, 11.543, 2.203], [1.538, 0.888, 2.203], [0.0, 8.879, 2.203], [-3.076, 8.879, 2.203], [1.538, 6.215, 2.203], [-1.538, 6.215, 2.203], [3.076, 3.552, 2.203], [0.0, 3.552, 2.203], [-3.076, 12.431, 2.826], [0.0, 1.776, 2.826], [-1.538, 9.767, 2.826], [-4.614, 9.767, 2.826], [0.0, 7.103, 2.826], [-3.076, 7.103, 2.826], [1.538, 4.44, 2.826], [-1.538, 4.44, 2.826], [-3.076, 12.428, 4.716], [-0.005, 1.768, 4.72], [-1.537, 9.77, 4.734], [-4.619, 9.767, 4.724], [-0.002, 7.111, 4.726], [-3.079, 7.107, 4.74], [1.542, 4.43, 4.71], [-1.54, 4.441, 4.716], [-1.54, 11.538, 5.351], [1.541, 0.889, 5.328], [-0.002, 8.886, 5.396], [-3.077, 8.882, 5.373], [1.528, 6.209, 5.325], [-1.531, 6.216, 5.362], [3.071, 3.539, 5.349], [-0.002, 3.559, 5.326], [1.532, 6.182, 7.196], [-0.006, 3.541, 7.2], [-1.522, 6.201, 7.253], [1.504, 0.888, 7.218], [-3.089, 8.905, 7.269], [-1.554, 11.574, 7.249], [0.006, 8.896, 7.318], [3.073, 3.521, 7.264], [3.065, 5.312, 7.763], [-3.057, 5.297, 7.828], [-6.144, 10.658, 7.828], [1.505, 2.656, 7.844], [-1.551, 7.985, 7.899], [-3.09, 10.69, 7.862], [0.006, 5.307, 7.917], [-4.627, 8.024, 7.933], [-2.824, 4.918, 9.633], [-1.399, 2.733, 9.63], [1.055, 2.564, 9.691], [-1.564, 7.858, 9.753], [-5.72, 10.791, 9.754], [-4.775, 8.657, 9.73], [-3.39, 10.727, 9.737], [0.157, 5.247, 9.864], [1.961, 4.161, 11.025], [0.13, 7.297, 11.059], [-2.931, 8.89, 11.081], [-2.17, 6.268, 11.21], [-1.808, 11.182, 11.197], [1.979, 1.475, 11.435], [4.118, 3.016, 12.089], [0.097, 9.7, 12.081], [-0.146, 5.064, 12.137], [2.246, 6.339, 12.361], [-3.125, 10.486, 13.334], [1.088, 3.263, 13.368], [-1.011, 6.989, 13.523], [-3.266, 8.007, 14.16], [0.812, 0.898, 14.224], [-1.153, 4.433, 14.402], [-0.943, 11.72, 14.97], [3.168, 4.594, 15.126], [1.178, 8.181, 15.141], [2.203, 1.672, 16.221], [0.179, 5.245, 16.34], [-1.924, 8.808, 16.203], [-0.106, 0.318, 16.715], [-2.133, 3.909, 16.836], [-4.24, 7.482, 16.681], [-1.946, 11.137, 17.55], [2.18, 4.023, 17.597], [0.112, 7.605, 17.567], [-4.262, 9.797, 17.997], [-0.111, 2.65, 18.048], [-2.218, 6.304, 18.044], [3.485, 2.386, 19.226], [1.458, 5.996, 19.295], [-0.654, 9.55, 19.205]]}}, {"contact_face": "(201)", "contact_strains_percent": [2.3, -1.0], "area_angstrom2": 73.7, "formula": "C72Ni29Si80Sn33", "electron_barrier_eV": 1.62, "hole_barrier_eV": 1.51, "interface_energy_J_per_m2": 1.66, "rough_electron_barrier_at_the_opposite_face_eV": 1.32, "k_mesh": [4, 4, 1], "largest_force_eV_per_angstrom": 0.11, "relaxation_settled": true, "thickest_mixed_layer_angstrom": 0.0, "contact_atoms": 62, "contact_atoms_over_3.6_angstrom_from_the_semiconductors": 40, "structure_from_the_learned_potential": {"lattice_angstrom": [[6.152, 5.327, 0.0], [-4.614, 7.991, 0.0], [-3.37, -1.216, 36.87]], "species": ["Sn", "Sn", "Ni", "Ni", "Sn", "Sn", "Sn", "Sn", "Ni", "Ni", "Sn", "Sn", "Ni", "Ni", "Si", "Si", "Si", "Si", "Si", "Si", "Si", "Si", "Si", "C", "C", "C", "C", "C", "C", "C", "C", "C", "Si", "Si", "Si", "Si", "Si", "Si", "Si", "Si", "Si", "C", "C", "C", "C", "C", "C", "C", "C", "C", "Si", "Si", "Si", "Si", "Si", "Si", "Si", "Si", "Si", "C", "C", "C", "C", "C", "C", "C", "C", "C", "Si", "Si", "Si", "Si", "Si", "Si", "Si", "Si", "Si", "C", "C", "C", "C", "C", "C", "C", "C", "C", "Si", "Si", "Si", "Si", "Si", "Si", "Si", "Si", "Si", "C", "C", "C", "C", "C", "C", "C", "C", "C", "Si", "Si", "Si", "Si", "Si", "Si", "Si", "Si", "Si", "C", "C", "C", "C", "C", "C", "C", "C", "C", "Si", "Si", "Si", "Si", "Si", "Si", "Si", "Si", "Si", "C", "C", "C", "C", "C", "C", "C", "C", "C", "Si", "Si", "Si", "Si", "Si", "Si", "Si", "Si", "Si", "C", "C", "C", "C", "C", "C", "C", "C", "C", "Si", "Si", "Si", "Si", "Si", "Si", "Si", "Si", "Sn", "Ni", "Ni", "Ni", "Ni", "Ni", "Sn", "Ni", "Sn", "Ni", "Sn", "Sn", "Sn", "Sn", "Ni", "Ni", "Sn", "Sn", "Ni", "Ni", "Sn", "Sn", "Ni", "Ni", "Sn", "Sn", "Sn", "Sn", "Ni", "Ni", "Sn", "Sn", "Ni", "Ni", "Sn", "Sn", "Ni", "Ni", "Sn", "Sn", "Sn", "Sn", "Ni", "Ni", "Sn", "Sn", "Ni", "Ni"], "cartesian_positions_angstrom": [[4.818, 5.977, -14.91], [1.679, 3.291, -14.753], [-1.041, 3.27, -14.52], [1.982, 5.936, -14.457], [0.597, 10.391, -13.429], [-2.289, 7.818, -13.267], [-0.402, 5.444, -13.236], [2.764, 8.152, -13.236], [-3.081, 5.385, -12.993], [1.36, 12.905, -12.797], [3.365, 4.722, -12.696], [-0.059, 2.088, -12.557], [-1.779, 10.215, -12.418], [1.567, 6.335, -11.82], [3.07, 10.66, -10.623], [1.509, 13.276, -10.489], [-1.578, 8.049, -10.464], [-0.096, 10.629, -10.436], [0.004, 5.342, -10.373], [1.599, 2.639, -10.364], [-1.466, 2.646, -10.351], [1.547, 8.02, -10.35], [3.098, 5.343, -10.205], [-1.56, 6.235, -9.873], [1.509, 11.491, -9.86], [3.112, 8.897, -9.842], [-0.014, 8.872, -9.79], [0.046, 3.578, -9.743], [-3.112, 8.857, -9.752], [1.534, 6.238, -9.714], [4.645, 6.216, -9.71], [3.076, 3.563, -9.664], [-1.553, 6.225, -7.934], [1.529, 11.528, -7.934], [3.087, 8.893, -7.911], [-0.009, 8.878, -7.88], [-3.088, 8.868, -7.871], [0.018, 3.567, -7.852], [4.633, 6.219, -7.834], [1.534, 6.231, -7.823], [3.081, 3.548, -7.803], [-1.536, 4.454, -7.28], [-3.089, 7.087, -7.282], [1.539, 9.761, -7.283], [-0.019, 7.105, -7.265], [3.082, 7.12, -7.254], [4.631, 4.435, -7.24], [-1.544, 9.753, -7.243], [0.009, 1.79, -7.235], [1.544, 4.455, -7.221], [4.624, 4.437, -5.346], [0.005, 1.781, -5.343], [1.539, 4.446, -5.333], [1.539, 9.767, -5.369], [-3.081, 7.096, -5.371], [-1.539, 9.759, -5.347], [3.079, 7.114, -5.35], [-1.539, 4.448, -5.366], [-0.01, 7.105, -5.357], [1.541, 11.537, -4.724], [-3.076, 8.872, -4.724], [3.078, 3.55, -4.721], [3.078, 8.887, -4.729], [-1.542, 6.218, -4.728], [0.004, 8.879, -4.727], [4.614, 6.217, -4.723], [-0.003, 3.558, -4.721], [1.537, 6.225, -4.724], [1.538, 11.543, -2.832], [-3.076, 8.879, -2.832], [3.076, 3.552, -2.832], [3.076, 8.879, -2.832], [-1.538, 6.215, -2.832], [0.0, 8.879, -2.832], [4.614, 6.215, -2.832], [0.0, 3.552, -2.832], [1.538, 6.215, -2.832], [-3.076, 5.327, -2.209], [-1.538, 7.991, -2.209], [0.0, 10.655, -2.209], [-1.538, 2.664, -2.209], [0.0, 5.327, -2.209], [1.538, 7.991, -2.209], [0.0, 0.0, -2.209], [1.538, 2.664, -2.209], [3.076, 5.327, -2.209], [-3.076, 5.327, -0.315], [-1.538, 7.991, -0.315], [0.0, 10.655, -0.315], [-1.538, 2.664, -0.315], [0.0, 5.327, -0.315], [1.538, 7.991, -0.315], [0.0, 0.0, -0.315], [1.538, 2.664, -0.315], [3.076, 5.327, -0.315], [1.538, 11.543, 0.315], [-3.076, 8.879, 0.315], [3.076, 3.552, 0.315], [3.076, 8.879, 0.315], [-1.538, 6.215, 0.315], [0.0, 8.879, 0.315], [4.614, 6.215, 0.315], [0.0, 3.552, 0.315], [1.538, 6.215, 0.315], [1.538, 11.543, 2.203], [-3.076, 8.879, 2.203], [3.076, 3.552, 2.203], [3.076, 8.879, 2.203], [-1.538, 6.215, 2.203], [0.0, 8.879, 2.203], [4.614, 6.215, 2.203], [0.0, 3.552, 2.203], [1.538, 6.215, 2.203], [4.614, 4.44, 2.826], [0.0, 1.776, 2.826], [1.538, 4.44, 2.826], [1.538, 9.767, 2.826], [-3.076, 7.103, 2.826], [-1.538, 9.767, 2.826], [3.076, 7.103, 2.826], [-1.538, 4.44, 2.826], [0.0, 7.103, 2.826], [4.605, 4.437, 4.708], [0.009, 1.779, 4.723], [1.529, 4.439, 4.731], [1.54, 9.764, 4.716], [-3.066, 7.102, 4.718], [-1.539, 9.77, 4.714], [3.069, 7.112, 4.721], [-1.535, 4.428, 4.738], [-0.003, 7.1, 4.729], [1.541, 11.544, 5.315], [-3.065, 8.876, 5.352], [3.065, 3.551, 5.347], [3.071, 8.882, 5.387], [-1.536, 6.198, 5.373], [-0.002, 8.884, 5.345], [4.609, 6.22, 5.313], [0.001, 3.546, 5.398], [1.537, 6.218, 5.369], [4.606, 6.219, 7.175], [1.528, 11.555, 7.181], [-0.017, 8.9, 7.229], [3.05, 3.541, 7.242], [1.545, 6.216, 7.268], [-3.058, 8.872, 7.248], [-1.528, 6.186, 7.275], [3.066, 8.892, 7.3], [0.021, 3.526, 7.33], [-0.013, 0.01, 7.772], [-0.004, 10.692, 7.814], [3.101, 5.323, 7.837], [1.504, 8.011, 7.868], [-1.52, 7.962, 7.844], [4.596, 7.962, 7.892], [3.042, 10.683, 7.906], [1.553, 2.623, 7.908], [0.035, 5.313, 7.934], [5.929, 5.341, 9.627], [0.085, 11.054, 9.686], [3.443, 5.235, 9.705], [1.281, 8.041, 9.743], [-1.268, 7.676, 9.693], [4.562, 7.685, 9.783], [2.592, 10.855, 9.79], [0.16, 5.616, 9.85], [1.551, 2.347, 10.207], [3.044, 8.906, 10.929], [-0.68, 9.44, 10.931], [-3.134, 7.516, 10.91], [2.231, 6.447, 11.075], [-0.41, 3.77, 11.188], [-1.892, 5.581, 12.101], [1.508, 10.732, 12.079], [0.94, 8.185, 12.439], [-1.61, 8.057, 12.727], [4.522, 7.328, 12.878], [1.485, 4.668, 12.891], [-1.065, 10.582, 13.265], [-4.207, 7.849, 13.252], [-0.874, 4.274, 14.088], [2.236, 6.892, 14.131], [2.597, 9.652, 14.405], [-0.577, 6.862, 14.666], [-2.297, 8.773, 14.976], [0.829, 11.436, 14.82], [0.636, 2.572, 15.391], [3.751, 5.224, 15.406], [4.111, 7.855, 15.646], [1.053, 5.162, 15.688], [-3.531, 7.056, 16.452], [-0.408, 9.754, 16.44], [-1.418, 4.835, 16.773], [1.668, 7.544, 16.728], [-2.867, 9.395, 17.538], [0.211, 12.069, 17.552], [5.21, 6.677, 17.775], [2.139, 4.008, 17.781], [0.425, 5.832, 18.277], [3.497, 8.497, 18.279], [-1.298, 7.642, 18.825], [1.794, 10.326, 18.828], [-3.969, 7.589, 19.101], [-0.905, 10.262, 19.097], [-0.81, 4.123, 19.825], [2.284, 6.795, 19.769], [1.279, 1.915, 20.195], [4.383, 4.583, 20.201], [-0.194, 6.468, 20.882], [2.881, 9.152, 20.885], [-2.907, 6.431, 21.241], [0.185, 9.072, 21.166], [3.157, 2.881, 21.775], [0.033, 0.225, 21.838]]}, "structure_relaxed_in_r2scan": {"lattice_angstrom": [[6.152, 5.327, 0.0], [-4.614, 7.991, 0.0], [-3.355, -1.224, 36.897]], "species": ["Sn", "Sn", "Ni", "Ni", "Sn", "Sn", "Sn", "Sn", "Ni", "Ni", "Sn", "Sn", "Ni", "Ni", "Si", "Si", "Si", "Si", "Si", "Si", "Si", "Si", "Si", "C", "C", "C", "C", "C", "C", "C", "C", "C", "Si", "Si", "Si", "Si", "Si", "Si", "Si", "Si", "Si", "C", "C", "C", "C", "C", "C", "C", "C", "C", "Si", "Si", "Si", "Si", "Si", "Si", "Si", "Si", "Si", "C", "C", "C", "C", "C", "C", "C", "C", "C", "Si", "Si", "Si", "Si", "Si", "Si", "Si", "Si", "Si", "C", "C", "C", "C", "C", "C", "C", "C", "C", "Si", "Si", "Si", "Si", "Si", "Si", "Si", "Si", "Si", "C", "C", "C", "C", "C", "C", "C", "C", "C", "Si", "Si", "Si", "Si", "Si", "Si", "Si", "Si", "Si", "C", "C", "C", "C", "C", "C", "C", "C", "C", "Si", "Si", "Si", "Si", "Si", "Si", "Si", "Si", "Si", "C", "C", "C", "C", "C", "C", "C", "C", "C", "Si", "Si", "Si", "Si", "Si", "Si", "Si", "Si", "Si", "C", "C", "C", "C", "C", "C", "C", "C", "C", "Si", "Si", "Si", "Si", "Si", "Si", "Si", "Si", "Sn", "Ni", "Ni", "Ni", "Ni", "Ni", "Sn", "Ni", "Sn", "Ni", "Sn", "Sn", "Sn", "Sn", "Ni", "Ni", "Sn", "Sn", "Ni", "Ni", "Sn", "Sn", "Ni", "Ni", "Sn", "Sn", "Sn", "Sn", "Ni", "Ni", "Sn", "Sn", "Ni", "Ni", "Sn", "Sn", "Ni", "Ni", "Sn", "Sn", "Sn", "Sn", "Ni", "Ni", "Sn", "Sn", "Ni", "Ni"], "cartesian_positions_angstrom": [[4.815, 6.002, -14.906], [1.658, 3.317, -14.767], [-1.052, 3.314, -14.502], [1.962, 5.957, -14.485], [0.581, 10.396, -13.413], [-2.275, 7.833, -13.241], [-0.397, 5.496, -13.251], [2.749, 8.153, -13.245], [-3.101, 5.404, -12.967], [1.365, 12.905, -12.778], [3.364, 4.749, -12.723], [-0.086, 2.094, -12.557], [-1.81, 10.241, -12.421], [1.567, 6.318, -11.791], [3.064, 10.665, -10.612], [1.509, 13.275, -10.481], [-1.574, 8.043, -10.47], [-0.096, 10.623, -10.442], [-0.004, 5.335, -10.364], [1.609, 2.638, -10.388], [-1.473, 2.63, -10.349], [1.55, 8.019, -10.345], [3.105, 5.327, -10.222], [-1.56, 6.234, -9.858], [1.503, 11.49, -9.849], [3.112, 8.898, -9.835], [-0.013, 8.868, -9.787], [0.049, 3.569, -9.744], [-3.11, 8.854, -9.754], [1.536, 6.233, -9.714], [4.641, 6.205, -9.699], [3.078, 3.561, -9.656], [-1.552, 6.221, -7.932], [1.526, 11.522, -7.931], [3.089, 8.89, -7.911], [-0.006, 8.873, -7.883], [-3.089, 8.865, -7.882], [0.022, 3.564, -7.857], [4.632, 6.212, -7.836], [1.538, 6.226, -7.829], [3.083, 3.549, -7.806], [-1.533, 4.45, -7.273], [-3.088, 7.086, -7.276], [1.54, 9.756, -7.274], [-0.014, 7.1, -7.259], [3.083, 7.115, -7.249], [4.632, 4.432, -7.228], [-1.543, 9.751, -7.239], [0.01, 1.787, -7.231], [1.545, 4.452, -7.215], [4.625, 4.434, -5.344], [0.006, 1.78, -5.346], [1.54, 4.444, -5.333], [1.54, 9.764, -5.367], [-3.08, 7.094, -5.37], [-1.538, 9.757, -5.348], [3.079, 7.111, -5.351], [-1.538, 4.445, -5.366], [-0.008, 7.103, -5.357], [1.542, 11.535, -4.721], [-3.076, 8.87, -4.722], [3.079, 3.548, -4.719], [3.078, 8.884, -4.726], [-1.54, 6.215, -4.727], [0.003, 8.877, -4.724], [4.616, 6.216, -4.72], [-0.002, 3.556, -4.718], [1.538, 6.223, -4.721], [1.538, 11.543, -2.832], [-3.076, 8.879, -2.832], [3.076, 3.552, -2.832], [3.076, 8.879, -2.832], [-1.538, 6.215, -2.832], [0.0, 8.879, -2.832], [4.614, 6.215, -2.832], [0.0, 3.552, -2.832], [1.538, 6.215, -2.832], [-3.076, 5.327, -2.209], [-1.538, 7.991, -2.209], [0.0, 10.655, -2.209], [-1.538, 2.664, -2.209], [0.0, 5.327, -2.209], [1.538, 7.991, -2.209], [0.0, 0.0, -2.209], [1.538, 2.664, -2.209], [3.076, 5.327, -2.209], [-3.076, 5.327, -0.315], [-1.538, 7.991, -0.315], [0.0, 10.655, -0.315], [-1.538, 2.664, -0.315], [0.0, 5.327, -0.315], [1.538, 7.991, -0.315], [0.0, 0.0, -0.315], [1.538, 2.664, -0.315], [3.076, 5.327, -0.315], [1.538, 11.543, 0.315], [-3.076, 8.879, 0.315], [3.076, 3.552, 0.315], [3.076, 8.879, 0.315], [-1.538, 6.215, 0.315], [0.0, 8.879, 0.315], [4.614, 6.215, 0.315], [0.0, 3.552, 0.315], [1.538, 6.215, 0.315], [1.538, 11.543, 2.203], [-3.076, 8.879, 2.203], [3.076, 3.552, 2.203], [3.076, 8.879, 2.203], [-1.538, 6.215, 2.203], [0.0, 8.879, 2.203], [4.614, 6.215, 2.203], [0.0, 3.552, 2.203], [1.538, 6.215, 2.203], [4.614, 4.44, 2.826], [0.0, 1.776, 2.826], [1.538, 4.44, 2.826], [1.538, 9.767, 2.826], [-3.076, 7.103, 2.826], [-1.538, 9.767, 2.826], [3.076, 7.103, 2.826], [-1.538, 4.44, 2.826], [0.0, 7.103, 2.826], [4.604, 4.439, 4.708], [0.009, 1.781, 4.725], [1.526, 4.44, 4.732], [1.54, 9.762, 4.715], [-3.066, 7.101, 4.716], [-1.542, 9.769, 4.713], [3.068, 7.11, 4.723], [-1.536, 4.427, 4.74], [-0.002, 7.098, 4.731], [1.54, 11.543, 5.303], [-3.066, 8.873, 5.347], [3.061, 3.552, 5.338], [3.07, 8.881, 5.383], [-1.536, 6.197, 5.367], [-0.003, 8.883, 5.337], [4.61, 6.223, 5.312], [-0.002, 3.547, 5.397], [1.538, 6.218, 5.37], [4.611, 6.221, 7.173], [1.528, 11.551, 7.162], [-0.021, 8.895, 7.218], [3.047, 3.543, 7.232], [1.546, 6.214, 7.273], [-3.06, 8.871, 7.245], [-1.53, 6.19, 7.269], [3.055, 8.893, 7.301], [0.019, 3.53, 7.333], [-0.012, 0.003, 7.76], [-0.011, 10.69, 7.783], [3.11, 5.323, 7.837], [1.495, 8.01, 7.874], [-1.524, 7.964, 7.839], [4.59, 7.968, 7.895], [3.035, 10.683, 7.897], [1.55, 2.622, 7.903], [0.036, 5.316, 7.935], [5.953, 5.258, 9.614], [0.092, 11.016, 9.644], [3.475, 5.266, 9.702], [1.263, 8.091, 9.751], [-1.269, 7.675, 9.689], [4.52, 7.759, 9.786], [2.579, 10.865, 9.779], [0.177, 5.626, 9.855], [1.523, 2.319, 10.198], [3.03, 8.945, 10.949], [-0.657, 9.433, 10.916], [-3.114, 7.53, 10.911], [2.204, 6.459, 11.036], [-0.381, 3.763, 11.192], [-1.882, 5.587, 12.097], [1.548, 10.732, 12.194], [0.952, 8.196, 12.452], [-1.603, 8.062, 12.738], [4.528, 7.332, 12.878], [1.508, 4.633, 12.88], [-1.041, 10.59, 13.25], [-4.204, 7.873, 13.261], [-0.846, 4.252, 14.067], [2.269, 6.856, 14.094], [2.617, 9.661, 14.411], [-0.57, 6.86, 14.655], [-2.306, 8.79, 14.964], [0.832, 11.444, 14.844], [0.629, 2.573, 15.407], [3.763, 5.23, 15.424], [4.09, 7.875, 15.675], [1.046, 5.173, 15.705], [-3.524, 7.062, 16.479], [-0.405, 9.754, 16.448], [-1.42, 4.854, 16.771], [1.659, 7.555, 16.719], [-2.843, 9.39, 17.542], [0.222, 12.058, 17.565], [5.221, 6.677, 17.777], [2.15, 4.012, 17.776], [0.43, 5.826, 18.285], [3.493, 8.499, 18.287], [-1.3, 7.638, 18.849], [1.775, 10.326, 18.846], [-3.982, 7.602, 19.149], [-0.933, 10.279, 19.144], [-0.788, 4.111, 19.848], [2.294, 6.777, 19.787], [1.271, 1.927, 20.201], [4.37, 4.608, 20.213], [-0.16, 6.467, 20.898], [2.896, 9.132, 20.865], [-2.904, 6.431, 21.248], [0.186, 9.079, 21.194], [3.153, 2.886, 21.812], [0.037, 0.234, 21.864]]}}], "notes_on_the_results": {"notes": ["the search could add or remove atoms at the chemical potentials given, as if from a reservoir, and the interface energy includes what that gained; had the two crystals been their only source, with pure elements left over, the same cells would give 2.10 J/m², or less if those elements reacted in turn"]}, "run_times": ["structure search with the learned potential PET-MAD, 3 runs (182 to 214 atoms): 649 to 898 s each on 16 vCPUs (AMD EPYC, Intel Xeon).", "r²SCAN relaxation in our DFT code, 2 runs (186 to 214 atoms): 129 to 200 s each on 16 vCPUs (AMD EPYC).", "r²SCAN single point in our DFT code (186 atoms): 899 s on 16 vCPUs (AMD EPYC).", "r²SCAN single point in our DFT code (214 atoms): 221 s on 16 vCPUs (AMD EPYC)."]}